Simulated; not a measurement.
{"formula": "NpIrAl4Si2", "space_group": "P4/mmm", "property": "Bader charges", "method": {"name": "r²SCAN, with Bader's analysis of the density", "program": "our DFT code", "known_error": "In our tests on over 100 crystals, our DFT code's and VASP's mean charges of an element differed by 0.01 e in the median, and by about 0.3 e at most, in perchlorates, where our DFT code's match a calculation with all the electrons."}, "notes": ["A Bader charge is not an oxidation state: in a salt it's usually smaller, and in an alloy it also counts how the atoms share the space.", "Our own script averages the atoms' charges, and gives any maximum of the density on a bond between two like atoms of a non-metal or metalloid to those atoms.", "Electrons between the atoms, as in an electride, count as an atom's unless the density has a maximum there.", "The values leave out spin–orbit coupling.", "The remaining notes are on the crystal's structure and ground state.", "A partly filled 5f shell has several states in r²SCAN, and a calculation can end in one that is up to 0.1 eV per atom above the lowest, with another gap and another ranking of the magnetic orders. In our tests, r²SCAN's volumes for metals with moments on uranium, plutonium or americium ran from 6% too small to 15% too large.", "The ground state's moments on neptunium are the spins alone, without the orbital moments that spin–orbit coupling brings. The real moments on neptunium, and their order, may be quite different, and in many such metals they vanish.", "DFT can miss strong correlation in the 5f bands of neptunium, so the real states at the Fermi level may be quite different.", "r²SCAN can give a metal moments that are too large, or that the real one lacks, and can choose the wrong order."], "caution": "The crystal's structure or ground state is in some doubt; see the notes after the results.", "structure": {"cell": {"a": 4.194, "c": 8.001}, "sites": [["Np", "1a", 0, 0, 0], ["Ir", "1b", 0, 0, 0.5], ["Al", "4i", 0, 0.5, 0.3309], ["Si", "2h", 0.5, 0.5, 0.1415]], "relaxed_in": "r²SCAN", "starting_structure": "a calculated one, made by putting other elements into a structure from the Materials Project or the Crystallography Open Database and relaxing it with the learned potential PET-OMat"}, "values": {"mean_charges_e": {"Np": 1.37, "Ir": -4.98, "Al": 1.88, "Si": -1.96}, "mean_basin_volumes_Å3": {"Np": 22.0, "Ir": 39.6, "Al": 7.0, "Si": 25.6}}, "ground_state": {"method": "r²SCAN", "program": "our DFT code", "energy_above_hull_meV_per_atom": 0, "magnetic_order": "antiferromagnetic", "kind_of_order_is_decided_in_this_method": false}, "notes_on_the_results": {"notes": ["The remaining notes are on the crystal's structure and ground state.", "The magnetic order is undecided, since the lowest states are too close to rank with confidence.", "In its magnetic order, a distortion strains the crystal by up to 0.6%, which is averaged out in the structure that is given."]}, "run_times": {"this_property": ["Our DFT code, r²SCAN single point with Bader charges (16 atoms, 300 k-points, spin-polarised): 38 s on 16 vCPUs (Intel Xeon)."]}}